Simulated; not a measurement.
{"material": "Pm-3n W(110) on Pm-3m RuAl(110)", "family": "joints between two conductors", "design": {"substrate": "RuAl", "film": "W Pm-3n", "fit": 1}, "method": "One abrupt interface between two stoichiometric slabs in vacuum, at 0 K, with the film strained to the substrate. Indices are on the axes of each space group's standard setting. Each crystal was relaxed beforehand in r²SCAN+rVV10 in VASP. The learned potential PET-MAD ranked its faces and endings, and with D3 chose the arrangement, and but for magnetic metals and some other magnets set the film's thinning and inner displacements and each slab's far face, which DFT holds as they are. r²SCAN+rVV10 in our DFT code (PAW, 480 eV, dipole correction) relaxed up to 6 Å on each side of the interface, and the same atoms of each slab alone, for up to three pairs of endings. The values are those of the pair with the highest work of separation less the cost of its two cuts, which is the potential's less what the bare slabs gain in DFT.", "check_against_measurements": {"summary": "The works were compared with published values for 30 pairs. The 6 pairs of solid elements, whose values rest on estimated surface energies, were 0.27 J/m² off (root mean square), but the 24 of a metal on a carbide, nitride or boride, mostly measured as liquid drops and then raised by 28% (the median by which the solid metals' calculated surface energies exceed their liquids' measured surface tensions), were 1.3 J/m² too high on average, and their differences hardly beat predicting none (1.15 against 1.26 J/m²). The work functions of 41 faces, nearly all of elements, were 0.31 eV off, and 0.11 eV too low on average. Works between other compounds, and the distance, are unchecked. About a fifth of the library was added after this comparison: most of its magnets, ordered alloys and semimetals, every crystal of over 24 atoms, and those with Pr, Nd or a noble gas.", "properties": {"work of separation": {"bar": "missed, with an error in a change of 1.18 J/m², against a bar of 0.45 and 1.44 for predicting no change", "least_change_taken_as_resolved": "1.45 J/m²"}, "contact potential": {"bar": "missed, with an error in a change of 0.41 eV, against a bar of 0.30 and 0.82 for predicting no change", "least_change_taken_as_resolved": "0.45 eV"}}}, "warnings": ["Nothing tests how far the two crystals would react in time, or whether this interface could be grown. Other faces, endings or oxygen contents can give very different values."], "substrate": {"formula": "RuAl", "space_group": "Pm-3m", "lattice_lengths_A": [2.979, 2.979, 2.979], "face": "(110)", "cells_in_the_ending": 1, "outer_planes_before_relaxing": "RuAl, RuAl at 2.1 Å", "on_the_relaxed_bare_face": "each element's outermost atom lies at a depth of 0.0 Å for Ru and 0.0 Å for Al", "bare_work_function_eV": 4.83}, "film": {"formula": "W", "space_group": "Pm-3n", "lattice_lengths_A": [5.037, 5.037, 5.037], "face": "(110)", "cells_in_the_ending": 1, "outer_planes_before_relaxing": "W₂, W₂ at 0.9 Å, W₂ at 1.8 Å, W₂ at 2.7 Å", "note": "The lattice lengths are the unstrained crystal's, and the bare levels the strained film's.", "bare_work_function_eV": 4.74}, "fit": "1 cell of W(110) on 3 of RuAl(110), with [001] along [1-11], in 37.6 Å² and 68 atoms; the film is strained by +2.4% and +2.4% in the plane and −1.6% along its normal", "values": {"work_of_separation_J_per_m2": 4.98, "shortest_distance_across_A": 2.4, "contact_potential_eV": -0.1}, "standard_errors": {}, "definitions": {"work_of_separation_J_per_m2": "The energy to part the interface into two relaxed slabs, with the film still strained.", "shortest_distance_across_A": "The shortest distance between an atom of the substrate and one of the film.", "contact_potential_eV": "The film's work function less the substrate's, on the bare faces that join."}, "search": ["the learned potential PET-MAD, with D3's dispersion, relaxed 32 placings of 2 pairs of endings, and has a work of separation of 5.09 J/m² for this one", "RuAl ends, before relaxing and in one cell of its face, in RuAl, RuAl at 2.1 Å", "W ends, before relaxing and in one cell of its face, in W₂, W₂ at 0.9 Å, W₂ at 1.8 Å, W₂ at 2.7 Å"], "other_endings": ["in the same DFT with W ending in W, W₂ at 0.9 Å, W₂ at 1.8 Å, W₂ at 2.7 Å (the cut goes through a plane of W₂, and leaves it partly filled, with W), which ranks 0.27 J/m² behind: contact potential −0.68 eV and work of separation 4.81 J/m², with a bare work function of 4.15 eV for W and W–Ru nearest across (its joined cell's furthest atom, of Ru, moved 1.48 Å; less sure, for a rearranged joined cell)"], "bonding": "shortest distance across 2.40 Å (W–Ru, the film's atom first); contacts within 1.17 times their covalent radii and 0.7 Å of both atoms' shortest: W–Ru 23.9 per nm² at 2.40–3.38 Å, W–Al 13.3 per nm² at 2.54–3.11 Å", "structure": {"cell_A": [[2.979, 4.212, 0.0], [-5.957, 4.212, 0.0], [0.0, 0.0, 38.4]], "symbols": "Ru Al Ru Al Ru Al Ru Al Ru Al Ru Al Ru Al Ru Al Ru Al Ru Al Ru Al Ru Al Ru Al Ru Al Ru Al Ru Al Ru Al Ru Al W W W W W W W W W W W W W W W W W W W W W W W W W W W W W W W W", "substrate_atoms": 36, "positions_from_the_learned_potential_A": [[-2.98, 6.32, 6.65], [-1.49, 4.21, 6.69], [-2.98, 4.21, 8.76], [-1.49, 6.31, 8.73], [-2.98, 6.32, 10.83], [-1.49, 4.21, 10.85], [-2.98, 4.22, 12.93], [-1.48, 6.32, 12.92], [-3.02, 6.32, 15.0], [-1.47, 4.2, 15.0], [-3.01, 4.16, 17.12], [-1.6, 6.24, 16.92], [0.0, 2.1, 6.65], [-4.46, 4.21, 6.69], [-2.98, 8.42, 8.76], [-4.47, 6.31, 8.73], [0.0, 2.1, 10.83], [-4.47, 4.21, 10.85], [-0.0, 0.0, 12.94], [1.47, 2.1, 12.91], [0.03, 2.11, 15.1], [-4.51, 4.2, 15.03], [-5.9, 4.18, 17.74], [1.49, 2.13, 17.12], [0.0, 6.32, 6.65], [1.49, 4.21, 6.69], [0.0, 4.21, 8.76], [-1.49, 2.1, 8.73], [0.0, 6.32, 10.83], [1.49, 4.21, 10.85], [0.01, 4.21, 12.94], [-1.48, 2.11, 12.93], [-2.97, 2.1, 15.02], [1.53, 4.23, 15.03], [0.11, 4.3, 17.19], [-1.44, 2.15, 17.07], [0.5, 1.24, 31.75], [1.98, 3.35, 31.75], [-2.42, 4.88, 31.06], [0.42, 6.02, 31.06], [-4.68, 3.32, 30.34], [-0.29, 3.38, 30.33], [-3.94, 5.95, 29.36], [-1.04, 0.74, 29.36], [-2.49, 3.34, 28.5], [-1.0, 5.45, 28.5], [0.47, 2.83, 27.65], [-5.46, 3.86, 27.64], [-1.74, 1.24, 26.76], [-3.24, 5.45, 26.75], [-0.99, 3.87, 25.87], [-3.98, 2.82, 25.87], [0.49, 1.24, 25.0], [1.98, 3.35, 25.01], [-2.5, 4.93, 24.14], [-2.48, 1.76, 24.14], [-4.73, 3.36, 23.27], [-0.24, 3.34, 23.25], [-3.95, 5.97, 22.32], [-1.02, 0.73, 22.34], [-2.5, 3.35, 21.55], [-1.01, 5.46, 21.57], [0.44, 2.84, 20.65], [-5.41, 3.85, 20.64], [1.42, 5.27, 19.61], [-3.39, 5.61, 19.59], [-1.31, 4.07, 19.14], [-3.66, 2.65, 19.2]], "relaxed_positions_A": [[-2.98, 6.32, 6.65], [-1.49, 4.21, 6.69], [-2.98, 4.21, 8.76], [-1.49, 6.31, 8.73], [-2.98, 6.32, 10.83], [-1.49, 4.21, 10.85], [-2.99, 4.21, 12.95], [-1.48, 6.31, 12.93], [-3.03, 6.31, 15.01], [-1.47, 4.2, 15.03], [-3.02, 4.16, 17.16], [-1.62, 6.25, 16.93], [0.0, 2.1, 6.65], [-4.46, 4.21, 6.69], [-2.98, 8.42, 8.76], [-4.47, 6.31, 8.73], [0.0, 2.1, 10.83], [-4.47, 4.21, 10.85], [-0.0, -0.0, 12.95], [1.47, 2.1, 12.92], [0.02, 2.11, 15.12], [-4.52, 4.19, 15.05], [-5.92, 4.18, 17.76], [1.5, 2.11, 17.16], [0.0, 6.32, 6.65], [1.49, 4.21, 6.69], [0.0, 4.21, 8.76], [-1.49, 2.1, 8.73], [0.0, 6.32, 10.83], [1.49, 4.21, 10.85], [0.01, 4.2, 12.95], [-1.48, 2.11, 12.95], [-2.97, 2.11, 15.04], [1.53, 4.22, 15.05], [0.11, 4.3, 17.23], [-1.44, 2.15, 17.1], [0.52, 1.28, 31.78], [2.01, 3.39, 31.78], [-2.4, 4.92, 31.1], [0.45, 6.06, 31.1], [-4.65, 3.36, 30.37], [-0.27, 3.42, 30.37], [-3.91, 5.99, 29.4], [-1.01, 0.78, 29.4], [-2.46, 3.39, 28.54], [-0.98, 5.49, 28.54], [0.5, 2.87, 27.68], [-5.43, 3.9, 27.68], [-1.72, 1.28, 26.79], [-3.21, 5.5, 26.79], [-0.97, 3.91, 25.91], [-3.95, 2.87, 25.91], [0.52, 1.28, 25.04], [2.0, 3.39, 25.04], [-2.47, 4.97, 24.18], [-2.46, 1.8, 24.17], [-4.71, 3.39, 23.3], [-0.22, 3.38, 23.29], [-3.94, 6.0, 22.37], [-0.99, 0.77, 22.38], [-2.47, 3.39, 21.6], [-0.98, 5.49, 21.6], [0.49, 2.85, 20.68], [-5.39, 3.9, 20.68], [1.4, 5.3, 19.66], [-3.32, 5.61, 19.64], [-1.3, 4.05, 19.16], [-3.67, 2.66, 19.21]], "largest_force_eV_per_A": 0.05}, "run_times": ["structure search with the learned potential PET-MAD and D3 (68 atoms): 212 s on 16 vCPUs (AMD EPYC).", "r²SCAN+rVV10 relaxation of a slab in our DFT code, 5 runs (32 to 68 atoms): 59 to 374 s each on 16 vCPUs (AMD EPYC, Intel Xeon).", "r²SCAN+rVV10 single point of a slab in our DFT code, 5 runs (32 to 68 atoms): 28 to 158 s each on 16 vCPUs (AMD EPYC, Intel Xeon)."]}